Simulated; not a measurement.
{"formula": "Sr2YAgCu2O7", "space_group": "Ima2", "property": "relaxed structure and formation energy", "method": {"name": "r²SCAN", "program": "dft", "known_error": "On oxides and halides in our tests, it missed measured formation enthalpies by 0.07 eV per atom and volumes by 1% on average. Its competing phases and elements may have used any of our builds. Put on one zero, their energies agreed within 0.13 meV per atom in nine of ten, but about one magnetic run in fifty ended in another state."}, "notes": ["A learned potential took the relaxation's first steps, and DFT finished it. No distortion of lower symmetry was looked for, except any that an order of spins or orbitals brings, so the crystal may be unstable against one.", "The hull is built from a list of measured and predicted phases of these elements, in the same method. Most of those were relaxed by a learned potential and then loosely by DFT, which in a few left the potential's cell as it was.", "In our tests the cohesive energies of 22 transition metals missed by 0.4 eV per atom on average, and a compound carries its elements' errors in proportion.", "The states at the Fermi level are averaged over about 0.1 eV.", "A label such as O1 counts that element's sites, in the structure's order.", "Our list of phases has no other structure of this formula, so none was compared.", "The relaxed crystal is itself among the listed phases, one from the Materials Project.", "r²SCAN binds monovalent Cu in oxides too weakly against divalent Cu and the metal, by about 0.1 eV for each Cu atom in our test against measurement. So it makes Cu₂O unstable against CuO and Cu, though the real one is stable.", "Without a U, r²SCAN can turn an insulating oxide or halide with moments into a metal.", "r²SCAN can give a metal moments that are too large, or that the real one lacks, and can choose the wrong order."], "structure": {"cell": {"a": 23.729, "b": 5.328, "c": 5.335}, "sites": [["Ag", "4b", 0.25, 0.0163, 0], ["Sr", "8c", 0.1507, 0.5005, 0.0128], ["Y", "4a", 0, 0, 0.5102], ["Cu", "8c", 0.0728, 0.0002, 0.0108], ["O", "4b", 0.25, 0.0293, 0.5792], ["O", "8c", 0.0604, 0.2499, 0.7604], ["O", "8c", 0.061, 0.7498, 0.2603], ["O", "8c", 0.1636, 0.0031, 0.0118]], "relaxed_in": "r²SCAN", "before_relaxation": {"source": "a calculated one from the Alexandria database", "space_group": "Ima2", "cell": {"a": 24.259, "b": 5.361, "c": 5.367}, "sites": [["Ag", "4b", 0.25, 0.0086, 0], ["Sr", "8c", 0.1522, 0.5004, 0.0106], ["Y", "4a", 0, 0, 0.5088], ["Cu", "8c", 0.0743, 0.0001, 0.0094], ["O", "4b", 0.25, 0.0136, 0.5587], ["O", "8c", 0.0598, 0.2498, 0.759], ["O", "8c", 0.06, 0.7499, 0.2591], ["O", "8c", 0.1631, 0.0015, 0.0104]]}}, "values": {"formation_energy_eV_per_atom": -1.949, "energy_above_hull_meV_per_atom": 77, "cohesive_energy_eV_per_atom": 4.89, "band_gap_eV": 0.0, "states_at_fermi_level_per_eV_per_atom": 0.15, "unenhanced_sommerfeld_coefficient_mJ_per_K2_per_mol_of_atoms": 0.36, "density_g_per_cm3": 6.02, "volume_Å3_per_atom": 12.97, "magnetic_order": "antiferromagnetic", "kind_of_order_is_decided_in_this_method": true, "net_moment_μB_per_formula_unit": 0.0, "dimensions_of_bonding": 3, "is_polar": true, "nearest_neighbours_Å": {"Cu–O": 1.91, "Ag–O": 2.05, "Y–O": 2.37, "Sr–O": 2.39}, "neighbours": {"Ag": "5 O (4 at 2.05 to 2.46 and 1 at 2.94 Å) [1 more O at 3.09 Å]", "Sr": "9 O at 2.39 to 2.86 Å", "Y": "8 O (4 at 2.37 and 4 at 2.38 Å) [YO₈ cube]", "Cu": "5 O (4 at 1.91 and 1 at 2.15 Å) [CuO₅ square pyramid]", "O1": "3 Ag (1 at 2.25, 1 at 2.46 and 1 at 2.94 Å) and 2 Sr at 2.39 Å", "O2 and O3": "2 Cu at 1.91 Å (162 to 163° apart), 2 Y at 2.37 to 2.38 Å and 2 Sr at 2.83 to 2.86 Å", "O4": "1 Ag at 2.05 Å, 1 Cu at 2.15 Å (Ag–O–Cu 178°) and 4 Sr at 2.67 to 2.70 Å"}, "shortest_distances_of_other_pairs_Å": {"Y–Cu": 3.17, "Sr–Cu": 3.24, "Cu–Cu": 3.46, "Ag–Sr": 3.49, "Sr–Y": 3.58, "Ag–Ag": 3.65, "Sr–Sr": 3.77, "Y–Y": 3.77}, "lowest_mixture_of_other_formulas": [{"formula": "SrCu2O4", "space_group": "I4_1/a", "share_of_atoms": 0.389, "formation_energy_eV_per_atom": -1.467, "structure_is_by_analogy": true}, {"formula": "Sr4Cu2O7", "space_group": "P2_1/c", "share_of_atoms": 0.278, "formation_energy_eV_per_atom": -2.198, "structure_is_from": "the Materials Project"}, {"formula": "Y2O3", "space_group": "Ia-3", "share_of_atoms": 0.192, "formation_energy_eV_per_atom": -3.871, "structure_is_from": "the Materials Project"}, {"formula": "SrAg3O4", "space_group": "Pm-3n", "share_of_atoms": 0.103, "formation_energy_eV_per_atom": -0.976, "structure_is_from": "OQMD"}, {"formula": "Ag", "share_of_atoms": 0.038}], "energy_above_that_mixture_meV_per_atom": 77}, "notes_on_the_results": {"notes": ["Through its 5 O, Ag shares edges with 6 Sr, and corners with 6 Ag (Ag–O–Ag 97 to 162°), 2 Sr and 2 Cu. Through its 9 O, Sr shares faces with 4 Sr, 1 Y and 4 Cu, edges with 3 Ag, and corners with 1 Ag, 5 Sr and 4 Y. Through its 8 O, Y shares faces with 2 Sr, edges with 4 Y and 8 Cu, and corners with 8 Sr. Through its 5 O, Cu shares faces with 4 Sr, edges with 4 Y, and corners with 1 Ag and 4 Cu (Cu–O–Cu 162 to 163°).", "The formation energy is relative to fcc Ag, fcc Sr (ferromagnetic in r²SCAN, unlike the real metal; the moments lower that metal by about 8 meV per Sr atom), hcp Y (ferromagnetic in r²SCAN, unlike the real metal; the moments lower that metal by about 40 meV per Y atom), fcc Cu and O₂ molecules."]}, "run_times": {"relaxation_and_ground_state": ["The learned potential PET-MAD, first guess at the structure, which DFT may not use (26 atoms): 18 s on 4 vCPUs (AMD EPYC).", "r²SCAN single point, 3 runs (26 atoms): from 28 s to 42 s (both of those: 25 k-points, spin-polarised) on 4 vCPUs, summing to 1.8 min.", "r²SCAN single point, 14 runs (spin-polarised): from 28 s (26 atoms, 100 k-points, light settings) to 1.8 min (26 atoms, 320 k-points) on 16 vCPUs, summing to 15 min.", "r²SCAN relaxation, 5 runs (26 atoms, spin-polarised): from 56 s (147 k-points, 6 steps) to 6.8 min (320 k-points, 6 steps) on 16 vCPUs, summing to 14 min.", "r²SCAN single point with band energies (26 atoms, 320 k-points, bands at 260 k-points, spin-polarised): 3.9 min on 16 vCPUs (AMD EPYC).", "Together these used 8.8 vCPU-hours."]}}